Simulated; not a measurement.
{"formula": "Na2Pb(BO3)2", "space_group": "R-3", "property": "relaxed structure and formation energy", "method": {"name": "r²SCAN", "program": "dft", "known_error": "On oxides and halides in our tests, it missed measured formation enthalpies by 0.07 eV per atom and volumes by 1% on average. Its competing phases and elements may have used any of our builds. Put on one zero, their energies agreed within 0.13 meV per atom in nine of ten, but about one magnetic run in fifty ended in another state."}, "notes": ["A learned potential took the relaxation's first steps, and DFT finished it. No distortion of lower symmetry was looked for, except any that an order of spins or orbitals brings, so the crystal may be unstable against one.", "The values with spin–orbit coupling rest on a further run, with no atom moved. All the others leave it out. In our tests on four compounds of Pb, formation energies lay 0.12 eV per atom below measured enthalpies on average without the coupling, and 0.03 below with it.", "The hull is built from a list of measured and predicted phases of these elements, in the same method. Most of those were relaxed by a learned potential and then loosely by DFT, which in a few left the potential's cell as it was.", "Without spin–orbit coupling, which lowers free atoms of Tl, Pb, Bi and Po, the cohesive energy is too high.", "The formation energy is relative to bcc Na, fcc Pb, α-rhombohedral B and O₂ molecules.", "Our list of phases has no other structure of this formula, so none was compared.", "The gap in r²SCAN is typically 20 to 30% too narrow, by our tests."], "values": {"formation_energy_eV_per_atom": -2.044, "energy_above_hull_meV_per_atom": 0, "cohesive_energy_eV_per_atom": 5.17, "band_gap_eV": 2.15, "gap_is_direct": false, "least_direct_gap_eV": 2.9, "density_g_per_cm3": 4.94, "volume_Å3_per_atom": 11.34, "magnetic_order": "none", "formation_energy_with_spin_orbit_eV_per_atom": -2.02, "band_gap_with_spin_orbit_eV": 2.17, "least_direct_gap_with_spin_orbit_eV": 2.91, "dimensions_of_bonding": 3, "is_polar": false, "nearest_neighbours_Å": {"B–O": 1.38, "Pb–O": 2.17, "Na–O": 2.29}, "neighbours": {"Na": "6 O (3 at 2.29 and 3 at 2.56 Å) [NaO₆ octahedron, uneven bonds, angles 71 to 103°]", "Pb": "6 O at 2.17 Å [PbO₆ octahedron, angles 86 to 94°]", "B": "3 O at 1.38 Å", "O": "1 B at 1.38 Å, 1 Pb at 2.17 Å and 2 Na at 2.29 and 2.56 Å"}, "shortest_distances_of_other_pairs_Å": {"Na–Na": 3.01, "Na–Pb": 3.23}, "lowest_mixture_of_other_formulas": [{"formula": "Na2B4O7", "space_group": "P-1", "share_of_atoms": 0.591, "formation_energy_eV_per_atom": -2.533, "structure_is_from": "the Materials Project"}, {"formula": "Na2PbO3", "space_group": "C2/c", "share_of_atoms": 0.273, "formation_energy_eV_per_atom": -1.494, "structure_is_from": "the Materials Project"}, {"formula": "PbO2", "space_group": "P4_2/mnm", "share_of_atoms": 0.136, "formation_energy_eV_per_atom": -0.964, "structure_is_from": "the Materials Project"}], "energy_above_that_mixture_meV_per_atom": -9}, "structure": {"cell": {"a": 5.035, "c": 17.042}, "sites": [["Na", "6c", 0, 0, 0.1898], ["Pb", "3a", 0, 0, 0], ["B", "6c", 0, 0, 0.4086], ["O", "18f", 0.0419, 0.2926, 0.5883]], "relaxed_in": "r²SCAN", "before_relaxation": {"source": "a calculated one, made by putting other elements into a structure from the Materials Project or the Crystallography Open Database and relaxing it with the learned potential PET-OMat", "space_group": "R-3", "cell": {"a": 5.106, "c": 17.392}, "sites": [["Na", "6c", 0, 0, 0.192], ["Pb", "3a", 0, 0, 0], ["B", "6c", 0, 0, 0.4082], ["O", "18f", 0.0423, 0.291, 0.5885]]}}, "notes_on_the_results": {"notes": ["Through its 6 O, Na shares a face with 1 Pb, edges with 3 Na, and corners with 3 Pb and 6 B. Through its 6 O, Pb shares faces with 2 Na, and corners with 6 Na and 6 B. Through its 3 O, B shares corners with 6 Na and 3 Pb.", "No moments survive from a start with parallel spins.", "The band gap is indirect, from the zone-boundary point k = (0, 0.5, 1) to Γ. The least direct gap lies at Γ. Here k is in the reciprocal axes of the conventional cell."]}, "run_times": {"relaxation_and_ground_state": ["The learned potential PET-MAD, first guess at the structure, which DFT may not use (11 atoms): 15 s on 4 vCPUs (Intel Xeon).", "r²SCAN single point, 3 runs (11 atoms): from 3 s (4×4×4 k-mesh) to 11 s (320 k-points) on 4 vCPUs (Intel Xeon 6975P-C), summing to 22 s.", "r²SCAN relaxation (11 atoms, 81 k-points, 6 steps): 6 s on 4 vCPUs (Intel Xeon 6975P-C).", "r²SCAN single point with band energies, 2 runs (11 atoms, 81 k-points): 3 s (bands at 10 k-points) and 15 s (bands at 90 k-points) on 4 vCPUs.", "r²SCAN+SOC single point with band energies (11 atoms, 4×4×4 k-mesh, bands at 10 k-points): 7 s on 4 vCPUs (Intel Xeon 6975P-C).", "Together these used 4.5 vCPU-minutes."]}}